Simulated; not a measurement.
{"title": "Later ligand exchange, on Si(100)-(2×1), with one OH and one H on each dimer, and every OH on the same side of the row: first MgCp₂ binds at O–H and loses Cp as CpH; and in this step the grafted group loses Cp as CpH to another O–H", "sort": "later ligand exchange", "process": "Steps of this sort occur in a precursor's half-cycle of atomic layer deposition. These molecules and this surface are one of many combinations that were calculated for comparison, and need not be a working process.", "equation": "O–H* + O–Mg(C₅H₅)* → (O)₂Mg* + CpH", "notation": "A star marks what is bound to the surface. The atoms before a grafted atom count the surface's hydrogens that its ligands have taken, and it may be bonded to more. Cp is cyclopentadienyl.", "surface": "Si(100)-(2×1), with one OH and one H on each dimer, and every OH on the same side of the row, carrying the product of O–H* + MgCp₂ → O–Mg(C₅H₅)* + CpH. Its Mg atom is bonded to one O and one OH of the face's own", "molecules": ["MgCp₂, bis(cyclopentadienyl)magnesium", "CpH, cyclopentadiene"], "series": [{"series": "on several surfaces: first MgCp₂ binds at X–H and loses Cp as CpH; and in this step the grafted group loses Cp as CpH to another X–H", "what_changes": "the surface", "here": "Si(100)-(2×1), with one OH and one H on each dimer, and every OH on the same side of the row"}, {"series": "on Si(100)-(2×1), with one OH and one H on each dimer, and every OH on the same side of the row: MgCp₂ loses one Cp after another, the first as it arrives from the gas", "what_changes": "the number of ligands already lost", "here": 1}], "method": {"slab": "The slab was cut from the bulk crystal, with 7 atomic layers and an H-capped back. The lowest 2 layers and their H are held. The best arrangements from annealing with the learned potential PET-MAD-S were at most 0.01 eV lower in DFT. The cell has r²SCAN+rVV10's own lattice constants. For this record DFT relaxed all but the 32 held atoms of the slab's 94 (MgSi₅₆C₅H₂₈O₄), in a periodic cell of 10.87 by 10.87 Å at 90° (1.18 nm²) that is 27.5 Å high. Any DFT that went into making the slab beforehand, as for its lattice constants, was done in our DFT code, another plane-wave PAW code.", "dft": "Plane-wave PAW DFT in VASP 6.6.1, with a cutoff of 500 eV, a 2×2 mesh of k-points shifted from Γ by 0.5 and 0.5 of a step, Gaussian smearing of 0.01 eV and a dipole correction. Each gas is one molecule in a box, at the same cutoff. The PAW datasets are VASP's C_GW_new, H_GW, Mg, O_GW_new and Si, whose projectors are applied in real space on slabs. Structures were converged on r²SCAN+rVV10's own forces, to 0.03 eV/Å unless a doubt says otherwise, by our optimiser, in which a learned potential only chooses the next point. Each energy is then a single point from a fresh start, with its total moment held at a whole number. Where a closed shell on a slab had orbitals that polarise easily, or a narrow gap, a start with opposed moments was tried too, and a triplet if that won, if the gap was narrow or, in r²SCAN+rVV10, if one atom had filled and empty levels close together. A molecule with a small gap was tried at other total moments. Other methods began from r²SCAN+rVV10's moments, and on a slab kept an open shell's total. The lowest state is given, and that search can miss a lower one. The values in HSE06-D3(BJ), rev-vdW-DF2 and RPBE are such single points on r²SCAN+rVV10's structures, and not those methods' own minima or saddles. RPBE has no dispersion term, so can put a state that dispersion binds, as it does a large adsorbed molecule, far too high. Short launches in RPBE start each run, seed its spins, and print the charges of r²SCAN+rVV10's orbitals, which they then hold still. Their energies and forces, of which VASP can warn, aren't used.", "search": "Paths were searched with the potential PET-MAD (PET-MAD-S 1.6, learned from r²SCAN without spin), with D3(BJ) added. From 2 choices of reacting atoms it relaxed 194 poses with the bonds half made, tried to climb from 6 of them to saddles, and drove the bonds from 20 other starts, and found 25 paths, repeats included. A second learned potential made 120 further searches for saddles. The path that is given began as the second potential's proposal. 4 of the lowest paths were then tried in DFT. The record gives one that runs downhill from the gas if there is one, and otherwise the lowest, preferring those without side reactions. Each saddle has a negative curvature in DFT, and was followed down on both sides. A lower path, or another reaction altogether, may exist.", "clusters": "A value “on a cluster” is the slab's in HSE06-D3(BJ), plus the named method's less HSE06-D3(BJ)'s on C5H22MgO2Si10, which is cut from each structure around the reacting atoms, with H on its 14 cut bonds. A gas is its own cluster. Those runs are PySCF's, all-electron and scalar-relativistic (X2C), with density fitting and no counterpoise correction. The functionals are in x2c-TZVPPall with added diffuse functions, and the VV10 and rVV10 terms are evaluated on densities that were converged without them. Whatever the cluster leaves out, such as most of a molecule's binding by dispersion, stays the hybrid's. As a test of the cut, the change from r²SCAN+rVV10 to HSE06-D3(BJ) in the barrier differs by 0.01 eV between cluster and slab, or 1% of that value. In six other cases, ωB97M-V's values on a cluster lay a mean 0.07 eV (6%) from its values on the whole slab in our DFT code, mostly binding more, and 0.19 eV (25%) for one adsorption.", "zero_point_terms": "They are harmonic, from the vibrations of 14 atoms at and around the reacting bonds, with all the others held. Each is for r²SCAN+rVV10's own states, and needn't suit a method whose value is between others. DFT's are from central differences of 0.03 Å, which soften the turning of an X–H, so that a free H₂'s or HF's reads up to about 200i cm⁻¹. "}, "known_errors": ["This sort of step missed our check against measurements. Against 4 measured apparent activation energies, of silanes with silica's OH and of water with Al–CH₃, with zero-point terms added, r²SCAN+rVV10 was off by 0.27 eV on average (31% of their mean size), and too low in 2. On the same structures the error was 0.26 eV (30%) in HSE06-D3(BJ), 0.28 eV (33%) in rev-vdW-DF2, 0.48 eV (56%) in RPBE. Of 5 differences over 0.3 eV between those cases, r²SCAN+rVV10 had the right sign in 3, and was off by 0.45 eV (55%) on average. One reference was measured in supercritical CO₂, and one is our slope through two measured rates. No barrier of a metal precursor, or on a nitride, was checked. As a rough test of energies, one molecule's ligand exchanges in r²SCAN+rVV10 released this share of a whole cycle's measured heat, which includes the film's condensation: 72% for Al₂O₃. These checks, and any counts of repeated searches, are from calculations in our DFT code, another code. On our DFT code's structures for 81 cases, VASP's barriers and energies differed from that code's by a mean 0.016 eV in r²SCAN+rVV10 (1.4% of their mean size), by 0.009 eV or less in HSE06-D3(BJ) and RPBE (under 1%), and by 0.031 eV in rev-vdW-DF2 (3%). In the 38 quickest of 64 cases that were repeated whole, r²SCAN+rVV10's values differed by a median 0.013 eV (1%). But three of those searches ended with another path or site, and had values up to fourfold, or 1.5 eV, apart.", "In 97 random steps of this kind, searched with one potential, a second search with twice the tries found a path more than 0.1 eV lower, or one with no barrier, in 16, where barriers averaged 0.9 eV. Three slower ones hadn't ended, and neither search can find a mechanism that wasn't among its routes.", "In our DFT code, a finer k-mesh moved barriers and reaction energies by under 0.01 eV on average (under 1%), and by 0.17 eV at most.", "Energies are electronic ones, extrapolated to no smearing, with no zero-point, thermal or entropy terms and no spin–orbit coupling. They hold for this slab and coverage, and the slab's size wasn't varied for this case."], "reacting_bonds": {"site_and_mechanism": "at an OH bonded to one Mg and one Si, with that group's own hydrogen", "bonds_to_form": ["H74–C86"], "bonds_to_break": ["O73–H74"], "bonds_free_to_break_or_stay": ["Mg84–C85", "Mg84–C86", "Mg84–C87", "Mg84–C88", "Mg84–C89"]}, "outcome": "One saddle was found on the path. The path's largest rise is from the surface before the step to the products apart.", "values": [{"quantity": "barrier", "definition": "The energy of the saddle less that of the surface before the step.", "eV": {"r²SCAN+rVV10": 0.77, "HSE06-D3(BJ)": 0.84, "rev-vdW-DF2": 0.67, "RPBE": 0.71, "ωB97M-V on a cluster": 0.97}, "agreement": "The slab's 3 methods with dispersion span 0.17 eV, or 22% of r²SCAN+rVV10's value.", "zero_point_term_to_add_eV": {"r²SCAN+rVV10": -0.12}}, {"quantity": "reverse barrier", "definition": "The energy of the saddle less that of the path's end.", "eV": {"r²SCAN+rVV10": 0.27, "HSE06-D3(BJ)": 0.3, "rev-vdW-DF2": 0.23, "RPBE": 0.22, "ωB97M-V on a cluster": 0.47}, "agreement": "The slab's 3 methods with dispersion span 0.07 eV, or 26% of r²SCAN+rVV10's value.", "zero_point_term_to_add_eV": {"r²SCAN+rVV10": -0.13}}, {"quantity": "largest rise", "definition": "Each method's own largest rise from one state to a later one, between the reactants and the products, among the states that it calculated. In r²SCAN+rVV10 it's from the surface before the step to the products apart.", "eV": {"r²SCAN+rVV10": 1.79, "HSE06-D3(BJ)": 1.77, "rev-vdW-DF2": 1.61, "RPBE": 1.12, "ωB97M-V on a cluster": 1.76}, "agreement": "The slab's 3 methods with dispersion span 0.18 eV, or 10% of r²SCAN+rVV10's value.", "zero_point_term_to_add_eV": {"r²SCAN+rVV10": -0.04}}, {"quantity": "reaction energy", "definition": "The energy of the products apart less that of the surface before the step. It's negative where the step releases energy. The surface after was relaxed from this path's end, and may not be in its lowest form.", "eV": {"r²SCAN+rVV10": 1.79, "HSE06-D3(BJ)": 1.77, "rev-vdW-DF2": 1.61, "RPBE": 1.12, "ωB97M-V on a cluster": 1.76}, "agreement": "The slab's 3 methods with dispersion agree on the sign, and span 0.18 eV, or 10% of r²SCAN+rVV10's value. RPBE, without dispersion, has the same sign as r²SCAN+rVV10.", "zero_point_term_to_add_eV": {"r²SCAN+rVV10": -0.04}}, {"quantity": "reaction energy before anything leaves", "definition": "The energy of the path's end less that of the surface before the step.", "eV": {"r²SCAN+rVV10": 0.5, "HSE06-D3(BJ)": 0.53, "rev-vdW-DF2": 0.43, "RPBE": 0.49, "ωB97M-V on a cluster": 0.49}, "agreement": "The slab's 3 methods with dispersion agree on the sign, and span 0.10 eV, or 20% of r²SCAN+rVV10's value. RPBE, without dispersion, has the same sign as r²SCAN+rVV10.", "zero_point_term_to_add_eV": {"r²SCAN+rVV10": 0.0}}, {"quantity": "desorption energy of what leaves", "definition": "The energy of the products apart less that of the path's end. It includes the surface's relaxation afterwards, and no barrier to it was searched for.", "eV": {"r²SCAN+rVV10": 1.29, "HSE06-D3(BJ)": 1.23, "rev-vdW-DF2": 1.17, "RPBE": 0.64, "ωB97M-V on a cluster": 1.26}, "agreement": "The slab's 3 methods with dispersion agree on the sign, and span 0.12 eV, or 9% of r²SCAN+rVV10's value. RPBE, without dispersion, has the same sign as r²SCAN+rVV10.", "zero_point_term_to_add_eV": {"r²SCAN+rVV10": -0.04}}], "rate_constants": {"about": "log₁₀ of rates in s⁻¹ over one saddle at one site, by harmonic transition-state theory. Each takes its method's energies, and r²SCAN+rVV10's quantum vibrations of the atoms that the zero-point terms cover, with those under 50 cm⁻¹ raised to that. The spread is that of the methods with dispersion. It isn't the whole error, since tunnelling, other paths, anharmonic motion and the other atoms' entropy are left out. None is given where a barrier is too low for the theory, or from a molecule that the method binds by under 3kT. They haven't been checked against measurements, and aren't rates of growth or etching.", "tables": [{"of": "From the surface before the step over the saddle. The products lie above this saddle, so the whole step can be far slower.", "rates": [{"celsius": 100, "log10_per_second": {"r²SCAN+rVV10": 4.0, "HSE06-D3(BJ)": 3.2, "rev-vdW-DF2": 5.4, "RPBE": 4.9, "ωB97M-V on a cluster": 1.4}, "spread_in_decades": 4.0}, {"celsius": 200, "log10_per_second": {"r²SCAN+rVV10": 5.9, "HSE06-D3(BJ)": 5.2, "rev-vdW-DF2": 7.0, "RPBE": 6.6, "ωB97M-V on a cluster": 3.8}, "spread_in_decades": 3.2}, {"celsius": 300, "log10_per_second": {"r²SCAN+rVV10": 7.1, "HSE06-D3(BJ)": 6.6, "rev-vdW-DF2": 8.0, "RPBE": 7.7, "ωB97M-V on a cluster": 5.4}, "spread_in_decades": 2.6}, {"celsius": 400, "log10_per_second": {"r²SCAN+rVV10": 8.0, "HSE06-D3(BJ)": 7.5, "rev-vdW-DF2": 8.8, "RPBE": 8.5, "ωB97M-V on a cluster": 6.5}, "spread_in_decades": 2.3}]}, {"of": "Backwards from the path's end over the saddle. The molecule can desorb instead, so this doesn't rank gases by how readily they react.", "rates": [{"celsius": 100, "log10_per_second": {"r²SCAN+rVV10": 10.4, "HSE06-D3(BJ)": 10.0, "rev-vdW-DF2": 10.9, "RPBE": 11.2, "ωB97M-V on a cluster": 7.7}, "spread_in_decades": 3.2}, {"celsius": 200, "log10_per_second": {"r²SCAN+rVV10": 10.9, "HSE06-D3(BJ)": 10.5, "rev-vdW-DF2": 11.3, "RPBE": 11.4, "ωB97M-V on a cluster": 8.7}, "spread_in_decades": 2.6}, {"celsius": 300, "log10_per_second": {"r²SCAN+rVV10": 11.2, "HSE06-D3(BJ)": 10.9, "rev-vdW-DF2": 11.5, "RPBE": 11.6, "ωB97M-V on a cluster": 9.4}, "spread_in_decades": 2.1}, {"celsius": 400, "log10_per_second": {"r²SCAN+rVV10": 11.4, "HSE06-D3(BJ)": 11.2, "rev-vdW-DF2": 11.7, "RPBE": 11.8, "ωB97M-V on a cluster": 9.9}, "spread_in_decades": 1.8}]}]}, "notes": ["A separate search over sites and conformers found no product of this equation alone that lies more than 0.05 eV below this path's.", "HSE06-D3(BJ)'s exact exchange is on VASP's coarser grid (PRECFOCK = Fast). "], "states": {"about": "All of these are r²SCAN+rVV10's, unless a key names another method. An atom's number is its place in the cell, and a bonded neighbour is any atom within about 1.3 times the sum of the covalent radii, which at a saddle can be a mere contact. Energies count from the surface before the step, with any arriving gas far away. An imaginary wavenumber is from DFT's curvature along a direction that the optimiser's model gave, so its size is roughly a lower limit. A slab's gap and edges are those of the whole thin slab at its k-points, surface states and underside included, so they aren't the material's own. Those points omit Γ, so they can overstate even the slab's gap, and serve only to compare states. Where a molecule has no bound empty level, its LUMO is a state of its box. The dipole is the whole cell's, and is positive where its positive end is on top. Bader's charges are left out where their basins were doubtful, and on a slab with covalent bonds between like atoms, where their signs can mislead. Hirshfeld's are on another scale, and are usually several times smaller. ", "in_order": [{"state": "the surface before the step", "is": "a minimum", "energy_eV": 0.0, "lengths_Å": {"H74–C86": 2.99, "O73–H74": 0.97, "Mg84–C85": 2.37, "Mg84–C86": 2.36, "Mg84–C87": 2.33, "Mg84–C88": 2.32, "Mg84–C89": 2.33}, "bonded_neighbours_Å": {"O73": "H74 0.97, Si49 1.73, Mg84 2.07", "H74": "O73 0.97", "Mg84": "O83 1.88, O73 2.07, C88 2.32, C87 2.33, C89 2.33, C86 2.36, C85 2.37", "C85": "H90 1.08, C86 1.42, C89 1.42, Mg84 2.37", "C86": "H91 1.08, C85 1.42, C87 1.42, Mg84 2.36", "C87": "H92 1.08, C88 1.42, C86 1.42, Mg84 2.33", "C88": "H93 1.08, C87 1.42, C89 1.42, Mg84 2.32", "C89": "H94 1.08, C88 1.42, C85 1.42, Mg84 2.33"}, "hirshfeld_charges_e": {"O73": -0.24, "H74": 0.18, "Mg84": 0.51, "C85": -0.1, "C86": -0.1, "C87": -0.09, "C88": -0.09, "C89": -0.1}, "gap_eV": {"r²SCAN+rVV10": 1.5, "HSE06-D3(BJ)": 1.95}, "band_edges_from_the_vacuum_eV": {"r²SCAN+rVV10": {"highest_filled": -5.15, "lowest_empty": -3.65}, "HSE06-D3(BJ)": {"highest_filled": -5.45, "lowest_empty": -3.5}}, "dipole_e_Å": 0.06}, {"state": "the path's start", "is": "a minimum", "energy_eV": 0.0, "lengths_Å": {"H74–C86": 2.79, "O73–H74": 0.97, "Mg84–C85": 2.34, "Mg84–C86": 2.37, "Mg84–C87": 2.36, "Mg84–C88": 2.33, "Mg84–C89": 2.32}}, {"state": "the saddle", "is": "a saddle", "energy_eV": 0.77, "lengths_Å": {"H74–C86": 1.3, "O73–H74": 1.37, "Mg84–C85": 2.73, "Mg84–C86": 2.89, "Mg84–C87": 2.73, "Mg84–C88": 2.37, "Mg84–C89": 2.36}, "angles_deg": {"O73–H74–C86": 157, "Mg84–C86–H74": 52}, "imaginary_wavenumber_per_cm": 806, "bonded_neighbours_Å": {"O73": "Si49 1.65, Mg84 1.91", "H74": "C86 1.30", "Mg84": "O83 1.86, O73 1.91, C89 2.36, C88 2.37", "C85": "H90 1.08, C89 1.38, C86 1.45", "C86": "H91 1.09, H74 1.30, C85 1.45, C87 1.45", "C87": "H92 1.08, C88 1.38, C86 1.45", "C88": "H93 1.08, C87 1.38, C89 1.45, Mg84 2.37", "C89": "H94 1.08, C85 1.38, C88 1.45, Mg84 2.36"}, "hirshfeld_charges_e": {"O73": -0.34, "H74": 0.08, "Mg84": 0.56, "C85": -0.03, "C86": -0.08, "C87": -0.03, "C88": -0.07, "C89": -0.08}, "gap_eV": {"r²SCAN+rVV10": 1.5, "HSE06-D3(BJ)": 1.94}, "dipole_e_Å": 0.66}, {"state": "the path's end", "is": "a minimum", "energy_eV": 0.5, "lengths_Å": {"H74–C86": 1.1, "O73–H74": 2.42, "Mg84–C85": 2.64, "Mg84–C86": 2.89, "Mg84–C87": 2.75, "Mg84–C88": 2.49, "Mg84–C89": 2.42}, "bonded_neighbours_Å": {"O73": "Si49 1.62, Mg84 1.86", "H74": "C86 1.10", "Mg84": "O83 1.86, O73 1.86, C89 2.42, C88 2.49, C85 2.64", "C85": "H90 1.08, C89 1.36, C86 1.50, Mg84 2.64", "C86": "H91 1.10, H74 1.10, C87 1.49, C85 1.50", "C87": "H92 1.08, C88 1.36, C86 1.49", "C88": "H93 1.08, C87 1.36, C89 1.47, Mg84 2.49", "C89": "H94 1.08, C85 1.36, C88 1.47, Mg84 2.42"}, "hirshfeld_charges_e": {"O73": -0.43, "H74": 0.07, "Mg84": 0.53, "C85": -0.01, "C86": -0.06, "C87": -0.01, "C88": -0.04, "C89": -0.03}, "gap_eV": {"r²SCAN+rVV10": 1.19, "HSE06-D3(BJ)": 1.85}, "dipole_e_Å": 1.04}, {"state": "the surface after the step", "is": "a minimum", "bonded_neighbours_Å": {"O73": "Si49 1.63, Mg84 1.84", "Mg84": "O73 1.84, O83 1.84, Si56 2.79, Si48 3.05"}, "hirshfeld_charges_e": {"O73": -0.44, "Mg84": 0.73}, "gap_eV": {"r²SCAN+rVV10": 1.44, "HSE06-D3(BJ)": 1.87}, "band_edges_from_the_vacuum_eV": {"r²SCAN+rVV10": {"highest_filled": -4.64, "lowest_empty": -3.2}, "HSE06-D3(BJ)": {"highest_filled": -4.94, "lowest_empty": -3.06}}, "dipole_e_Å": 0.37, "other_bonds_since_the_reactants": "Si48–Mg84 formed"}, {"state": "the leaving gas", "is": "a molecule of C₅H₆", "lengths_Å": {"H74–C86": 1.1}, "bonded_neighbours_Å": {"H74": "C86 1.10", "C85": "H90 1.08, C89 1.35, C86 1.50", "C86": "H74 1.10, H91 1.10, C85 1.50, C87 1.50", "C87": "H92 1.08, C88 1.35, C86 1.50", "C88": "H93 1.08, C87 1.35, C89 1.46", "C89": "H94 1.08, C85 1.35, C88 1.46"}, "hirshfeld_charges_e": {"H74": 0.06, "C85": -0.05, "C86": -0.07, "C87": -0.05, "C88": -0.06, "C89": -0.06}, "homo_lumo_gap_eV": {"r²SCAN+rVV10": 4.14, "HSE06-D3(BJ)": 4.99}}]}, "structures": {"about": "Positions in Å of the reacting groups and the atoms that hold them, with the vacuum along +z. The slab is periodic in its plane, so two bonded atoms may be printed a cell apart. The minima and saddles are r²SCAN+rVV10's.", "the path's start": "Si49 3.18 4.87 14.84; O73 2.52 5.16 16.42; H74 2.97 5.85 16.93; O83 0.33 2.89 16.49; Mg84 0.91 4.39 17.46; C85 -0.41 6.01 18.52; C86 0.94 6.37 18.77; C87 1.53 5.33 19.53; C88 0.55 4.33 19.75; C89 -0.65 4.75 19.14; H90 -1.14 6.60 17.98; H91 1.42 7.29 18.46; H92 2.55 5.31 19.91; H93 0.69 3.41 20.32; H94 -1.59 4.21 19.13", "the saddle": "Si49 3.18 4.90 14.94; O73 2.56 5.15 16.45; H74 2.77 5.83 17.63; O83 0.21 2.80 16.51; Mg84 1.09 4.24 17.28; C85 1.14 6.56 18.72; C86 2.54 6.19 18.85; C87 2.54 4.89 19.50; C88 1.24 4.46 19.63; C89 0.36 5.50 19.13; H90 0.79 7.49 18.29; H91 3.33 6.92 18.98; H92 3.43 4.33 19.77; H93 0.91 3.51 20.06; H94 -0.73 5.47 19.14", "the path's end": "Si49 3.16 4.92 15.00; O73 2.57 5.19 16.49; H74 1.69 6.95 17.91; O83 0.20 2.75 16.51; Mg84 1.05 4.29 17.08; C85 -0.33 6.21 18.27; C86 1.02 6.66 18.74; C87 1.53 5.50 19.51; C88 0.60 4.51 19.52; C89 -0.57 4.96 18.75; H90 -1.00 6.81 17.67; H91 0.93 7.56 19.36; H92 2.51 5.47 19.97; H93 0.68 3.55 20.02; H94 -1.47 4.38 18.59"}, "run_times": ["search for the lowest product with the learned potential PET-MAD and D3(BJ), 2 runs (94 to 105 atoms): 241 to 537 s each on 16 vCPUs (AMD EPYC).", "first guesses at the step's saddles with the learned potential PET-MAD and D3(BJ), 2 runs (94 to 105 atoms): 460 to 486 s each on 16 vCPUs (AMD EPYC).", "relaxations with a learned potential, and not DFT, 2 runs (83 to 94 atoms): 2 to 54 s each on one shared H100.", "checks of the proposed structures with the learned potential PET-MAD and D3(BJ), 3 runs (94 to 105 atoms): 60 to 99 s each on 8 vCPUs (AMD EPYC, Intel Xeon).", "search for the step's paths with the learned potential PET-MAD and D3(BJ) (94 atoms): 2,032 s on 16 vCPUs (AMD EPYC).", "searches for saddles and their ends with a learned potential, and not DFT, 3 runs (94 atoms): 3 to 52 s each on one shared H100.", "single points of a molecule or a capped cluster in HSE06-D3(BJ), ωB97M-V, r²SCAN+rVV10, in a triple-zeta basis, in PySCF, 3 runs (40 atoms): 310 to 503 s each on 32 vCPUs (AMD EPYC, Intel Xeon).", "single points of a molecule or a capped cluster in HSE06-D3(BJ), ωB97M-V, r²SCAN+rVV10, in a triple-zeta basis, in PySCF (29 atoms): 397 s on 16 vCPUs (AMD EPYC).", "single points of a molecule or a capped cluster in HSE06-D3(BJ), ωB97M-V, r²SCAN+rVV10, in a triple-zeta basis, in PySCF (11 atoms): 35 s on 8 vCPUs (AMD EPYC)."]}